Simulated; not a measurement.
{"formula": "As2Te3", "space_group": "C2/m", "property": "point defect", "of": {"defect": "Sn on As's site", "site": ["As", "4i", 0.295, 0, 0.8586]}, "method": {"name": "HSE06 supercell at one k-point, with the atoms relaxed from where r²SCAN+rVV10 left them after a search in PBEsol, and corrected for its size, with r²SCAN+rVV10's changes of energy in a larger supercell of 100 atoms", "program": "VASP 6.6.1, with our DFT code for the band gap and the permittivities, and pydefect 0.10.1 for the correction", "known_error": "Twenty donors' levels were 0.13 eV from measured ones on average, but the eight deeper than 0.1 eV were 0.3 off and the worst 1.2; those tests had no larger supercell and no relaxation in the hybrid."}, "notes": ["Only the nearest neighbours are listed, so longer bonds may be left out. An element's sites are numbered in the order in which the structure lists them.", "The remaining notes are on the crystal's structure and ground state.", "Without spin–orbit coupling, a narrow gap in r²SCAN+rVV10 of a compound of Sb, Te, Hg or Tl can be too wide as well as too narrow.", "With spin–orbit coupling a gap in r²SCAN+rVV10 is usually too narrow, so it needn't be nearer the real one than the gap without."], "caution": "Some of these results are doubtful; see the notes after them.", "values": {"host_band_gap_eV": 0.74, "stable_charges": [1, 0, -1], "transition_levels": [{"charges": "+1/0", "above_valence_band_eV": 0.45, "below_conduction_band_eV": 0.29}, {"charges": "0/-1", "above_valence_band_eV": 0.48, "below_conduction_band_eV": 0.26}], "capture_of_a_carrier": {"charge_before": -1, "captures": "hole", "zero_phonon_line_eV": 0.48, "relaxation_energy_eV": 0.11, "mean_phonon_energy_meV": null, "huang_rhys_factor": null, "classical_barrier_to_nonradiative_capture_eV": null, "emission_peak_if_radiative_eV": 0.38, "emission_width_at_300_K_eV": 0.18}}, "structure": {"cell": {"a": 14.624, "b": 4.022, "c": 9.994, "beta": 94.77}, "sites": [["As", "4i", 0.1179, 0, 0.4386], ["As", "4i", 0.295, 0, 0.8586], ["Te", "4i", 0.1284, 0, 0.9681], ["Te", "4i", 0.2787, 0, 0.336], ["Te", "4i", 0.465, 0, 0.712]], "relaxed_in": "r²SCAN+rVV10", "starting_structure": "a measured one from the Crystallography Open Database"}, "ground_state": {"method": "r²SCAN+rVV10", "program": "our DFT code", "energy_above_hull_meV_per_atom": 0, "magnetic_order": "none"}, "notes_on_the_results": {"notes": ["Charges from +1 to −1 were calculated, in a supercell of 50 atoms whose images lie 10.0 Å apart. There, at one mean-value k-point, away from Γ, VASP relaxed 27 defect structures with PBEsol, and then, with r²SCAN+rVV10, the best at each charge that the defect held. A relaxation stops, often at its first step in the second functional, once it is predicted to gain under 4 meV more in the first or 8 meV in the second, and that gain is counted. One that runs out of steps may have up to 50 meV left. The size correction (after Kumagai and Oba) uses a static permittivity of 21 to 137 by axis. Each of two sites of As had its own search through the charges. The numbers here are for the site As2, on which the defect costs least in r²SCAN+rVV10, to within 0.05 eV, at a charge of +1.", "VASP then relaxed the perfect cell and three of the defect's structures in HSE06, on the same lattice but without dispersion forces. The perfect cell's atoms moved by up to 0.05 Å, which gained 0.10 eV, and the defect's structures were given the same moves beforehand. The valence-band top is the perfect cell's highest level, moved by r²SCAN's step from its k-point to the true top. The gap of 0.74 eV is HSE06's by our DFT code on r²SCAN's structure, less the 0.02 eV by which relaxing narrowed it at the cell's k-point. These values leave out spin–orbit coupling, which narrows the ground state's gap by 0.14 eV.", "With r²SCAN+rVV10, VASP also relaxed the states that are stable or nearly so in a larger supercell, of 100 atoms whose images lie 14.6 Å apart, and corrected them likewise. That changed their energies by +0.12 eV at +1, +0.09 eV at 0 and +0.10 eV at −1. HSE06 wasn't run in that cell, and its energies at those charges are given the same changes.", "As the Fermi level rises through the gap, the defect's charge goes from +1 to 0, then −1. (+1/0) lies 0.45 eV above the valence-band top and 0.29 eV below the conduction-band bottom. (0/−1) lies 0.48 eV above the valence-band top and 0.26 eV below the conduction-band bottom.", "Counting from the valence-band top, the study from r²SCAN+rVV10's energies, in HSE06's gap of 0.76 eV on r²SCAN's structure, has (+1/0) at 0.39 eV; (0/−1) at 0.46 eV.", "At a charge of −1, it has 6 Te at 2.98 to 3.06 Å, where As had 6 Te at 2.73 to 2.97 Å. At a charge of 0, with one unpaired electron and 30% of the atoms' spin on one Sn and one Te, it has 6 Te at 2.90 to 3.06 Å, where As had 6 Te at 2.73 to 2.97 Å. At a charge of +1, it has 6 Te at 2.85 to 3.07 Å, where As had 6 Te at 2.73 to 2.97 Å.", "The defect's own relaxation in HSE06 gained 0.03 eV at +1, 0.02 eV at 0 and 0.04 eV at −1.", "At a charge of −1 the defect can capture a hole from the valence-band top, which frees 0.48 eV. The atoms then move, by 2.7 amu^½ Å in mass-weighted distance, and give 0.11 eV to phonons, so the emission peaks at 0.38 eV. Of that relaxation, 0.03 eV is the correction for the cell's size, mostly for the ions' polarisation beyond it. The motion and its forces are only those within the cell. They relax too little within the cell for the phonons' energy to be told from noise, but by a classical estimate the band is 0.18 eV wide at half its height at 300 K. As it came, that energy is 14 meV, for a Huang–Rhys factor of 7.7, which is only for information. The two states' parabolas cross 0.33 eV up, which is the classical barrier to capture without light. Any error in HSE06's gap passes into these energies. With so little relaxation the barrier can't be told from noise either. In our one test, HSE06 put the emission of C in GaN 0.6 eV too low.", "The levels on the other site are only for information, and are from r²SCAN+rVV10's energies in the first supercell, counted from HSE06's valence-band top. On As1 it costs 0.12 eV less in mid-gap, and has (+1/−1) at 0.16 eV.", "The charge 0 is stable by only 0.01 eV, which is within this method's error, so it may not be stable at all."]}, "run_times": {"this_property": ["Our DFT code, r²SCAN single point, 2 runs (10 atoms): 6 s (40 k-points) and 16 s (120 k-points) on 4 vCPUs.", "Our DFT code, r²SCAN single point with band energies, 2 runs (10 atoms, 96 k-points): 3 s (bands at 26 k-points) and 3 s (bands at 141 k-points) on one H100 GPU.", "Our DFT code, r²SCAN single point with band energies, 2 runs (10 atoms, 96 k-points): 7 s (bands at 86 k-points) and 7 s (bands at 70 k-points) on 16 vCPUs (AMD EPYC).", "Our DFT code, r²SCAN single point with band energies (10 atoms, 81 k-points, bands at 4 k-points): 10 s on 4 vCPUs (Intel Xeon 6975P-C).", "Our DFT code, HSE06 single point with band energies (10 atoms, 60 k-points, bands at 12 k-points): 4.5 min on 16 vCPUs (AMD EPYC).", "Our DFT code, r²SCAN DFPT Γ-point phonons, permittivity and Born charges with their ground state (10 atoms, 120 k-points, 1,120-point k-mesh for the density and further k-points of its own for the field's response): 12 s on one H100 GPU.", "pydefect, finite-size charge corrections, 30 runs: 2 to 5 s each on 4 vCPUs, summing to 77 s.", "Its runs, timed or not, include those on the perfect crystal, and the semilocal search for the defect's structures."]}}